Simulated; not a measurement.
{"formula": "CaPd8Ga4", "space_group": "I4/mmm", "property": "optical response and colour of a metal", "method": {"name": "r²SCAN", "program": "dft", "known_error": "In our tests on 21 metals, its reflectance near 633 nm missed the measured one by 4 percentage points in the median, but by 19 to 28 in copper, TiN and AuAl₂, and in an earlier test by 38 in VN."}, "notes": ["The spectrum is that of independent particles, without local fields or spin–orbit coupling. The free electrons' damping isn't calculated, but taken as 0.1 eV. The transitions between bands are smeared by 0.1 eV, and their lifetimes, which would smooth peaks and dips, are left out.", "A reflectance is a flat surface's at normal incidence, and the colour is that of its mirror reflection in daylight. They and ε are means over polarisations. The film is free-standing and has that mean ε, and the sunlight is AM1.5G. The sphere is far smaller than the wavelength, and a value for a range is a mean over photon energy.", "The lowest plasmon is taken as the first energy at which ε₁ rises through zero with an ε₂ under 2, or under 5 if that zero is sharp."], "values": {"unscreened_plasma_energy_of_free_electrons_eV": 4.33, "least_unscreened_plasma_energy_over_polarisations_eV": 4.24, "polarisation_of_plasmon_and_onset": "none, as they are those of the mean ε", "lowest_plasmon_eV": null, "interband_onset_eV": null, "reflectance_percent": {"450 nm": 54, "550 nm": 55, "633 nm": 58, "650 nm": 60}, "permittivity_at_633_nm": {"ε1": -6.4, "ε2": 15}, "interband_ε2": {"0.5 eV": 102, "0.75 eV": 58, "1 eV": 37, "1.25 eV": 28, "1.5 eV": 21, "2 eV": 15, "3 eV": 11, "5 eV": 5.2}, "plasmonic_quality_−ε1/ε2_at_633_nm": 0.42, "colour_CIELAB": {"L*": 79, "a*": 1, "b*": 2, "C*": 2}, "sunlight_absorbed_by_an_opaque_piece_percent": 35, "daylight_through_a_10_nm_film_percent": 28, "width_of_hyperbolic_range_eV": 0.0, "absorption_of_a_small_sphere_in_water_um2_per_um3": {"400 to 700 nm": 19, "700 to 1350 nm": 5.2}, "mean_interband_ε2_from_800_to_2500_nm": 44}, "structure": {"cell": {"a": 8.783, "c": 5.316}, "sites": [["Ca", "2a", 0, 0, 0], ["Pd", "8i", 0.3395, 0, 0], ["Pd", "8j", 0.2772, 0.5, 0], ["Ga", "8f", 0.25, 0.25, 0.25]], "relaxed_in": "r²SCAN", "starting_structure": "a calculated one from the Alexandria database"}, "ground_state": {"method": "r²SCAN", "program": "dft", "energy_above_hull_meV_per_atom": 64, "magnetic_order": "none"}, "notes_on_the_results": {"notes": ["The free electrons' plasma energy is 4.33 eV (4.4 across c and 4.2 along c). The mean ε₁ first rises through zero at 6.02 eV, but with an ε₂ of 3.8 that is too damped to count as a plasmon. With such a loss a zero counts only if its width is under a fifth of its energy, and this one's width is more than that energy. The mean ε has no plasmon up to 24 eV.", "The mean ε₂ of the transitions between bands is already over 1 at 0.3 eV, the lowest energy that is looked at, so no onset is given.", "At 633 nm, by axis, ε is −8.4 + 17i across c and −2.5 + 12i along c. Depending on the polarisation, it reflects 63% across c and 50% along c, a contrast of 12 points by the unrounded values.", "The absorption of a small sphere of it in water has no strong, clear peak between 0.5 and 5 eV, but rises to 89 μm² per μm³ by 5 eV. The sphere's plasmon needs ε₁ near −3.5 and a small ε₂.", "From 4.44 eV to 5.11 eV, ε₁ is negative for one polarisation and positive for another, and that is the widest of several such stretches. But to count as hyperbolic it has to be larger in size than ε₂ in both, and no such range is 0.05 eV wide. Within that stretch it comes nearest at 4.56 eV, where ε is −1.9 + 5.5i across c and 0.52 + 6.3i along c."]}, "run_times": {"this_property": ["r²SCAN single point with independent-particle optics (13 atoms, 320 k-points, 80-point k-mesh for the optics, 211 bands, k·p interpolation between the k-points): 3.5 min on 4 vCPUs (Intel Xeon)."]}}